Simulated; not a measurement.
{"formula": "Sr3GeSe4", "space_group": "Pmm2", "property": "effective masses", "method": {"name": "r²SCAN+rVV10 without spin–orbit coupling or phonons, as the bare bands' conductivity masses, averaged over each edge's carriers at 300 K", "program": "The DFT code and BoltzTraP2 26.3.1", "known_error": "In our tests against HSE06 with spin–orbit coupling, r²SCAN's mean masses were 8% off for the electrons of 12 semiconductors and 13% off for the holes of nine, which were mostly too light."}, "notes": ["A carrier's mass is the harmonic mean over directions.", "The distance to the next band is the least at one k-point, among the states within 0.1 eV of the edge.", "Coordinates of k are in the reciprocal axes of the conventional cell.", "The remaining notes are on the crystal's structure and ground state.", "The gap in r²SCAN+rVV10 is typically 20 to 30% too narrow, by our tests."], "caution": "The crystal's structure or ground state is in some doubt; see the notes after the results.", "structure": {"cell": {"a": 4.287, "b": 12.236, "c": 4.424}, "sites": [["Sr", "1a", 0, 0, 0], ["Sr", "2h", 0.5, 0.2553, 0.4967], ["Ge", "1b", 0, 0.5, 0.0299], ["Se", "1c", 0.5, 0, 0.4996], ["Se", "1d", 0.5, 0.5, 0.3894], ["Se", "2g", 0, 0.2581, 0.9977]], "relaxed_in": "r²SCAN+rVV10", "starting_structure": "a calculated one from the Open Quantum Materials Database"}, "values": {"electron_mass_mₑ": 0.6, "electron_masses_by_direction_mₑ": {"along c": 0.34, "along a": 0.49, "along b": 11}, "electron_density_of_states_mass_mₑ": 1.3, "effective_density_of_conduction_states_at_300_K_per_cm3": 3.7e+19, "conduction_bottom_at": "near k = (0.04, 0, 0.5)", "distance_to_the_next_conduction_band_eV": 1.54, "hole_mass_mₑ": 0.66, "hole_masses_by_direction_mₑ": {"along a": 0.29, "along c": 0.9, "along b": 26}, "hole_density_of_states_mass_mₑ": 2.0, "effective_density_of_valence_states_at_300_K_per_cm3": 6.9e+19, "valence_top_at": "near k = (0.08, 0.5, 0.5)", "distance_to_the_next_valence_band_eV": 0.84}, "ground_state": {"method": "r²SCAN+rVV10", "program": "dft", "energy_above_hull_meV_per_atom": 69, "magnetic_order": "none"}, "notes_on_the_results": {"notes": ["The remaining notes are on the crystal's structure and ground state.", "The crystal's relaxation began in space group Pm with 8 atoms in the primitive cell, and ended within 0.03 Å of the higher symmetry of space group Pmm2.", "Another structure of this formula, one from Alexandria in space group Pmn2_1, lies 19 meV per atom below the crystal."]}, "run_times": {"this_property": ["r²SCAN+rVV10 single point with band energies (8 atoms, 36 k-points, bands at 72 k-points): 23 s on 4 vCPUs (AMD EPYC).", "r²SCAN+rVV10 single point with band energies, 4 runs (8 atoms, 36 k-points): from 16 s (bands at 241 k-points) to 25 s (bands at 274 k-points) on 16 vCPUs (AMD EPYC), summing to 80 s.", "BoltzTraP2, band interpolation and Boltzmann transport (8 atoms, 4 bands, 555 irreducible k-points): 6 s on 4 vCPUs (AMD EPYC).", "Together these used 23 vCPU-minutes."]}}